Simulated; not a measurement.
{"formula": "AgInGa2", "space_group": "P2_1/m", "property": "Bader charges", "method": {"name": "r²SCAN, with Bader's analysis of the density", "program": "our DFT code", "known_error": "In our tests on over 100 crystals, our DFT code's and VASP's mean charges of an element differed by 0.01 e in the median, and by about 0.3 e at most, in perchlorates, where our DFT code's match a calculation with all the electrons."}, "notes": ["A Bader charge is not an oxidation state: in a salt it's usually smaller, and in an alloy it also counts how the atoms share the space.", "Our own script averages the atoms' charges, and gives any maximum of the density on a bond between two like atoms of a non-metal or metalloid to those atoms.", "Electrons between the atoms, as in an electride, count as an atom's unless the density has a maximum there."], "values": {"mean_charges_e": {"Ag": -0.47, "In": 0.39, "Ga": 0.04}, "mean_basin_volumes_Å3": {"Ag": 20.6, "In": 22.0, "Ga": 19.4}}, "structure": {"cell": {"a": 4.215, "b": 8.489, "c": 4.999, "beta": 114.47}, "sites": [["Ag", "2e", 0.195, 0.25, 0.3888], ["In", "2e", 0.8967, 0.25, 0.801], ["Ga", "4f", 0.3564, 0.5293, 0.717]], "relaxed_in": "r²SCAN", "starting_structure": "a calculated one from the Alexandria database"}, "ground_state": {"method": "r²SCAN", "program": "our DFT code", "energy_above_hull_meV_per_atom": 106, "magnetic_order": "none"}, "notes_on_the_results": {"notes": ["The remaining notes are on the crystal's structure and ground state.", "The crystal's structure is within 0.1 Å of space group Cmcm."]}, "run_times": {"this_property": ["Our DFT code, r²SCAN single point with Bader charges (8 atoms, 550 k-points): 20 s on 16 vCPUs (Intel Xeon)."]}}